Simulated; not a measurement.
{"formula": "Er3CuSnS7", "space_group": "P6_3", "property": "point defect", "of": {"defect": "F on S's site", "site": ["S", "6c", 0.1191, 0.2628, 0.5859]}, "method": {"name": "r²SCAN supercell at one k-point, searched from several starting structures in PBEsol, corrected for its size, and set against HSE06's band edges", "program": "VASP 6.6.1, with our DFT code for the band edges and the permittivity, and pydefect 0.10.1 for the correction"}, "notes": ["F₂ is taken as no richer than at 1000 K and 1 bar, and all else is at 0 K.", "The remaining notes are on the crystal's structure and ground state.", "Er is calculated as trivalent, with its 4f electrons held in the core, so their moment and levels are left out. Its PAW file is pslibrary's, regenerated with an added f projector that was set by agreement with VASP.", "r²SCAN puts Cu's and Ag's filled d levels too high, so such a compound's gap is typically 0.6 to 1.1 eV too narrow, and can close.", "The ground state's values with spin–orbit coupling are our DFT code's without it, plus the changes that VASP finds in r²SCAN, since our DFT code can't add it with our PAW files that hold 4f electrons in the core."], "caution": "Some of these results are doubtful; see the notes after them.", "structure": {"cell": {"a": 9.634, "c": 6.234}, "sites": [["Er", "6c", 0.1553, 0.3604, 0], ["Cu", "2a", 0, 0, 0.1217], ["Sn", "2b", "1/3", "2/3", 0.4358], ["S", "2b", "1/3", "2/3", 0.8182], ["S", "6c", 0.0817, 0.5592, 0.2521], ["S", "6c", 0.1191, 0.2628, 0.5859]], "relaxed_in": "r²SCAN", "starting_structure": "a calculated one from the Materials Project"}, "values": {"host_band_gap_eV": 2.48, "stable_charges": null, "transition_levels": [{"charges": "+1/0", "above_valence_band_eV": null, "below_conduction_band_eV": null}, {"charges": "0/-1", "above_valence_band_eV": null, "below_conduction_band_eV": null}], "formation_energy_with_fermi_level_at_valence_band_top_eV": {"+1": 0.14, "0": null, "-1": 4.03}, "formation_energy_with_fermi_level_in_mid_gap_eV": null, "growth_for_these_energies": {"favours_the_defect": "most", "chemical_potentials_from_elements_at_0_K_eV": {"F": -4.32, "S": -0.49}, "in_equilibrium_with": ["the phases into which the crystal would decompose, in its place", "solid Er₂S₃ (structure by analogy)", "solid SnS₂ from the Materials Project", "solid Sn₂S₃ from the Materials Project", "solid ErSF from the Materials Project"]}, "unpaired_electrons": {"+1": 0, "0": 1, "-1": 0}}, "ground_state": {"method": "r²SCAN", "program": "our DFT code", "energy_above_hull_meV_per_atom": 31, "magnetic_order_without_4f_moments": "none"}, "notes_on_the_results": {"notes": ["Charges from +1 to −1 were calculated, in a supercell of 48 atoms whose images lie 9.6 Å apart. There, at one mean-value k-point, away from Γ, VASP relaxed 13 defect structures with PBEsol, and then, with r²SCAN, the best at each charge that the defect held. A relaxation stops, often at its first step in the second functional, once it is predicted to gain under 4 meV more in the first or 8 meV in the second, and that gain is counted. One that runs out of steps may have up to 50 meV left. The size correction (after Kumagai and Oba) uses a static permittivity of 14.8 to 16.1 by axis. Of three sites it is on the one that is lowest at a charge of +1, by 0.27 and 0.87 eV in PBEsol. Its other charges were started only there, and on another site its levels may differ.", "Aligned by the mean electrostatic potential, HSE06's valence-band top lies 0.52 eV below r²SCAN's, and its conduction-band bottom 0.16 eV above r²SCAN's, whose gap is 1.80 eV with the supercell's settings. These values leave out spin–orbit coupling, which narrows the ground state's gap by 0.02 eV. The 4f electrons of Er are held in the core, so any band edge, level or trapping that they would bring is left out. Unless it is said below, a deep level stays put while those edges move, so its depth changes by that edge's shift.", "The charges' crossing (+1/−1) lies 1.94 eV above the valence-band top.", "At a charge of +1, it has 2 Er at 2.18 Å, where S had 1 Cu at 2.21 Å and 3 Er at 2.70 to 2.81 Å (of which 1 Er is now 3.94 Å away and 1 Cu is now 3.29 Å away), and lies 0.8 Å off the site, and one Cu atom has moved 1.3 Å away from the defect's site. At a charge of −1, it has 2 Er at 2.16 Å, where S had 1 Cu at 2.21 Å and 3 Er at 2.70 to 2.81 Å (of which 1 Er is now 4.08 Å away and 1 Cu is now 3.35 Å away), and lies 0.9 Å off the site, and one Cu atom has moved 1.4 Å away from the defect's site. At a charge of 0 the defect has the localised electron. 30% of its orbital is on one Sn, with 43% in all on four S nearby. The Sn's 4 bonds to S, of 2.39 to 2.43 Å, lengthen by between 0.09 and 0.18 Å.", "These energies put the crystal 31 meV per atom above its competing phases of other formulas, so it is taken as level with them, which narrows the chemical potentials' range or fixes them.", "The following capture's numbers are only for information, and aren't settled, since the energy of one of its two charges isn't. At a charge of 0 the defect can capture a hole from the valence-band top, which frees 1.83 eV. The atoms then move, by 3.3 amu^½ Å in mass-weighted distance, and give 0.62 eV to phonons, so the emission peaks at 1.21 eV. Of that relaxation, 0.13 eV is the correction for the cell's size, mostly for the ions' polarisation beyond it. The motion and its forces are only those within the cell. By the forces that set off that motion, the phonons' mean energy is 30 meV, and so the Huang–Rhys factor is 20. That makes the band 0.32 eV wide at half its height in the cold, and 0.44 eV at 300 K. The two states' parabolas cross 0.59 eV up, which is the classical barrier to capture without light. Any error in HSE06's gap passes into these energies.", "At a charge of −1 at least one starting structure didn't settle, or rearranged the whole cell, and is left out.", "At a charge of 0 the electron is loosely trapped. In our tests such ones came out up to 1.1 eV deeper than in HSE06, so that charge's energy and levels aren't settled. That charge may be the lowest in mid-gap, so the energy there isn't settled.", "These numbers aren't settled, and are only for information. The charges that came out stable are +1, 0 and −1. With the Fermi level at the valence-band top, the formation energy came out at 1.97 eV at a charge of 0. A localised carrier's energy is from an orbital of the distorted cell without it, and moves with its band edge from r²SCAN to HSE06. Counted from the valence-band top, the runs put the level (+1/0) at 1.83 eV and the level (0/−1) at 2.06 eV. In mid-gap the formation energy came out at 1.38 eV.", "Only the nearest neighbours are listed, so longer bonds may be left out. HSE06 often makes so wide a gap too narrow, by a few tenths of an eV or, in the widest, by over 2 eV, so levels may lie further from one edge or both than is given, and one just inside the true gap may be missed. The edges' error also passes into the formation energies of charged states, and of those with a shallow or localised carrier."], "on_the_method": {"known_error": "Twenty donors' levels were 0.15 eV from measured ones on average, but the seven deeper than 0.1 eV were 0.4 off and the worst 1.4; formation energies were 0.5 eV off for Schottky and Frenkel pairs, nearly all in halides, and a like calculation of neutral oxygen vacancies was 0.8 eV off."}}, "run_times": {"this_property": ["Our DFT code, r²SCAN single point (24 atoms, 36 k-points): 29 s on 4 vCPUs (Intel Xeon).", "Our DFT code, HSE06 single point with band energies (24 atoms, 36 k-points, bands at 2 k-points): 4.6 min on 16 vCPUs (AMD EPYC).", "Our DFT code, r²SCAN single point with band energies (24 atoms, 45 k-points, bands at 4 k-points): 57 s on 4 vCPUs (Intel Xeon).", "Our DFT code, r²SCAN DFPT Γ-point phonons, permittivity and Born charges with their ground state (24 atoms, 45 k-points, 288-point k-mesh for the field's response in a reduced basis): 19 min on 16 vCPUs (AMD EPYC).", "pydefect, finite-size charge corrections, 16 runs: 2 to 3 s each on 4 vCPUs (AMD EPYC), summing to 33 s.", "Its runs, timed or not, include those on the perfect crystal, and any on an element, but not those behind its hull of competing phases."]}}